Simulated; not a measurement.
{"formula": "SrCaRu2O6", "space_group": "Pmc2_1", "property": "Bader charges", "method": {"name": "r²SCAN, with Bader's analysis of the density", "program": "our DFT code", "known_error": "In our tests on over 100 crystals, our DFT code's and VASP's mean charges of an element differed by 0.01 e in the median, and by about 0.3 e at most, in perchlorates, where our DFT code's match a calculation with all the electrons."}, "notes": ["A Bader charge is not an oxidation state: in a salt it's usually smaller, and in an alloy it also counts how the atoms share the space.", "Our own script averages the atoms' charges, and gives any maximum of the density on a bond between two like atoms of a non-metal or metalloid to those atoms.", "Electrons between the atoms, as in an electride, count as an atom's unless the density has a maximum there.", "The remaining notes are on the crystal's structure and ground state.", "Without a U, r²SCAN can turn an insulating oxide or halide with moments into a metal.", "r²SCAN can give a metal moments that are too large, or that the real one lacks, and can choose the wrong order."], "caution": "The crystal's structure or ground state is in some doubt; see the notes after the results.", "values": {"mean_charges_e": {"Sr": 1.62, "Ca": 1.62, "Ru": 1.83, "O": -1.15}, "mean_basin_volumes_Å3": {"Sr": 15.0, "Ca": 11.4, "Ru": 10.6, "O": 11.7}}, "structure": {"cell": {"a": 7.783, "b": 5.461, "c": 5.535}, "sites": [["Sr", "2a", 0, 0.2424, 0], ["Ca", "2b", 0.5, 0.2596, 0.0871], ["Ru", "4c", 0.2547, 0.2485, 0.5374], ["O", "2a", 0, 0.3121, 0.5435], ["O", "2b", 0.5, 0.1644, 0.515], ["O", "4c", 0.2209, 0.043, 0.2457], ["O", "4c", 0.297, 0.4565, 0.8293]], "relaxed_in": "r²SCAN", "starting_structure": "a calculated one from the Materials Project"}, "ground_state": {"method": "r²SCAN", "program": "our DFT code", "energy_above_hull_meV_per_atom": 11, "magnetic_order": "ferromagnetic"}, "notes_on_the_results": {"notes": ["The remaining notes are on the crystal's structure and ground state.", "The ground state leaves out spin–orbit coupling, which is strong on Ru, and can change or remove the moments, and with them the order and any gap."]}, "run_times": {"this_property": ["Our DFT code, r²SCAN single point with Bader charges (20 atoms, 448 k-points, spin-polarised): 1.8 min on 16 vCPUs (AMD EPYC)."]}}